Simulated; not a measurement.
{"formula": "Hf4In3", "space_group": "P6/mmm", "property": "orbital make-up of the electronic states", "method": {"name": "r²SCAN, with Löwdin's projections of the states", "program": "our DFT code", "known_error": "In our tests on 61 crystals, our DFT code and VASP agreed within 0.05 eV on a centre and 1 point on a share nine times in ten, but another choice of orbitals often changes a share by 10 to 60% of itself, and typically moves a centre by 0.1 eV, or by 0.3 for an early metal's d and 0.7 for a metal's p."}, "notes": ["Our DFT code projects the states on free atoms' orbitals, made orthogonal by Löwdin's method, and our own script averages over energy, so counts and shares are approximate.", "A shell's centre is the mean energy of the middle 80% of its filled states, over all its element's atoms, and its marks are the means around their 10% and 90% points. Its count includes its share of the bonds, so a formally empty shell has one too.", "Energies are from the Fermi level, and states are counted down to −17 eV. A shell may have gaps between its marks, so its centre is a mean and needn't be a level. Weight in a distant band can pull a mark far out, and the centre too.", "Densities of states are of both spins, and are converged to about 5%, except beside narrow peaks and in dips. Those at the Fermi level are averaged over about 0.1 eV, so beside a steep edge they take in its tail.", "The rest of the states lies in shells that aren't named, such as most elements' outer s, or in no orbital, as between the atoms. Most metals' empty p shells aren't projected on, so their neighbours' counts and shares take in part of that weight.", "These states are calculated without spin–orbit coupling, which would split Hf 5d and In 5p."], "structure": {"cell": {"a": 5.62, "c": 5.507}, "sites": [["Hf", "2c", "1/3", "2/3", 0], ["Hf", "2e", 0, 0, 0.2364], ["In", "3g", 0.5, 0, 0.5]], "relaxed_in": "r²SCAN", "starting_structure": "a calculated one from the Alexandria database"}, "values": {"filled_shells": {"Hf 5d": {"electrons_per_atom": 3.0, "centre_eV": -1.53, "lower_mark_eV": -4.3, "upper_mark_eV": -0.5}, "In 5s": {"electrons_per_atom": 0.9, "centre_eV": -6.62, "lower_mark_eV": -9.5, "upper_mark_eV": -2.3}, "In 5p": {"electrons_per_atom": 2.4, "centre_eV": -3.44, "lower_mark_eV": -7.7, "upper_mark_eV": -0.9}}, "states_at_the_fermi_level_per_eV_per_atom": 0.28, "mean_states_per_eV_per_atom_in_ranges_from_the_fermi_level": {"−1.5 to 0 eV": 0.91, "−0.3 to 0 eV": 0.3, "0 to 0.3 eV": 0.31, "0 to 1.5 eV": 0.5}, "shares_at_the_fermi_level_percent": {"Hf 5d": 79, "In 5p": 11, "In 5s": 1, "the rest": 8}, "states_at_the_fermi_level_per_eV_per_atom_of_its_element": {"Hf 5d": 0.39, "In 5s": 0.008, "In 5p": 0.072}}, "ground_state": {"method": "r²SCAN", "program": "our DFT code", "energy_above_hull_meV_per_atom": 22, "magnetic_order": "none"}, "notes_on_the_results": {"notes": ["Within 1.5 eV of the Fermi level the density of states, per eV and atom and averaged over about 0.1 eV, is highest (1.40) at −1.05 eV. It stays above half of that from −1.83 to −0.48 eV, which reaches beyond those 1.5 eV. Within 1.5 eV of the Fermi level it is lowest (0.27) at +0.05 eV."]}, "run_times": {"this_property": ["Our DFT code, r²SCAN single point with density of states (7 atoms, 7×7×7 k-mesh, 2,352-point k-mesh for the density of states): 47 s on 4 vCPUs (AMD EPYC)."]}}